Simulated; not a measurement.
{"formula": "UMoO5", "space_group": "Pcca", "property": "phonon spectrum", "method": {"name": "harmonic phonons by finite displacements in r²SCAN+U", "program": "The DFT code for the forces and phonopy 4.13 for the interpolation, with our own scripts for the force constants and sums", "known_error": "In our tests of r²SCAN on magnetic insulators, mostly with a U, the highest optical frequency at Γ, without any longitudinal shift, was typically 1% from the measured one and at worst 35% (17 crystals), and the entropy, which lacks the spins' part, up to 22% too low (4)."}, "notes": ["The force constants are from frozen waves at 12 distinct wavevectors, on a superlattice that is at least 14 Å across.", "Its magnetic state has less symmetry than its space group, as has any distortion that comes with it, which can split modes, and where it makes two kinds of one named point, the softer is listed.", "The optical frequencies at Γ are without the shift of the longitudinal modes.", "The sums over the modes are given whether or not the crystal survives to each temperature, and leave out anharmonicity, thermal expansion and the spins' part.", "An instability between the calculated wavevectors could be missed, as could a weak one to a uniform strain.", "The Debye temperature is that of a Debye spectrum with the same mean frequency, and can lie far from the usual one, which rests on the sound waves.", "The dispersion's lines are in the reciprocal axes of the conventional cell, and run from Γ up to the wave that doubles the primitive cell. A point with * is interpolated, which is least sure for the lowest branches, and can make a real mode imaginary. At ζ = 0 the longitudinal modes have their shift for that direction.", "Wavevectors q are in the reciprocal axes of the conventional cell.", "The vibrations are calculated without spin–orbit coupling, which can shift them with such heavy atoms.", "The remaining notes are on the crystal's structure and ground state.", "The ground state's moments on uranium are the spins alone, without the orbital moments that spin–orbit coupling brings. The real moments on uranium, and their order, may be quite different, or they may vanish.", "The gap in r²SCAN+U may be too narrow, but a U on Mo or W can also open a gap in a crystal that is really a metal.", "r²SCAN+U can choose the wrong magnetic order, or give one to a crystal that really has none."], "caution": "The crystal's structure or ground state is in some doubt; see the notes after the results.", "structure": {"cell": {"a": 7.376, "b": 4.138, "c": 12.831}, "sites": [["U", "4d", 0.25, 0, 0.0216], ["Mo", "4c", 0, 0.1086, 0.25], ["O", "4c", 0, 0.518, 0.25], ["O", "4d", 0.25, 0, 0.2089], ["O", "4e", 0.25, 0.5, 0.0246], ["O", "8f", 0.0418, 0.011, 0.4005]], "relaxed_in": "r²SCAN+U (U = 1 eV on uranium and 2.7 eV on Mo)", "starting_structure": "a measured one from the Crystallography Open Database"}, "values": {"has_imaginary_modes": false, "highest_frequency_cm-1": 1024, "optical_frequencies_at_gamma_cm-1": [50, 51, 66, 67, 75, 84, 84, 95, 97, 112, 119, 130, 137, 148, 149, 160, 179, 184, 188, 210, 212, 215, 217, 223, 224, 231, 238, 239, 241, 246, 247, 250, 255, 255, 258, 264, 268, 274, 279, 280, 286, 288, 288, 291, 298, 303, 305, 308, 319, 322, 327, 332, 340, 348, 359, 399, 416, 419, 424, 449, 455, 455, 456, 456, 468, 521, 542, 562, 607, 618, 620, 627, 705, 713, 722, 805, 810, 909, 910, 910, 910], "highest_longitudinal_frequency_at_gamma_cm-1": 987, "frequencies_at_zone_boundary_cm-1": {"q = (0, 0, 1/2)": [30, 30, 36, 36, 67, 67, 81, 81, 84, 84, 90, 90, 105, 105, 140, 140, 142, 142, 170, 170, 186, 186, 214, 214, 215, 215, 223, 223, 238, 238, 245, 245, 246, 246, 250, 250, 264, 264, 266, 266, 271, 271, 282, 282, 291, 291, 292, 292, 304, 304, 314, 314, 329, 329, 339, 339, 350, 350, 409, 409, 434, 434, 455, 455, 456, 456, 497, 497, 534, 534, 593, 593, 620, 620, 709, 709, 726, 726, 807, 807, 909, 909, 910, 910], "q = (1/2, 0, 0)": [48, 48, 58, 58, 66, 66, 87, 87, 98, 98, 109, 109, 113, 113, 129, 129, 172, 172, 178, 178, 195, 195, 197, 197, 226, 226, 227, 227, 233, 233, 241, 241, 248, 248, 251, 251, 266, 266, 266, 266, 277, 277, 278, 278, 285, 285, 297, 297, 313, 313, 319, 319, 331, 331, 333, 333, 395, 395, 396, 396, 410, 410, 454, 454, 455, 455, 457, 457, 575, 575, 575, 575, 651, 651, 662, 662, 790, 790, 792, 792, 910, 910, 910, 910], "q = (1/2, 0, 1/2)": [53, 53, 53, 53, 75, 75, 75, 75, 105, 105, 105, 105, 123, 123, 123, 123, 173, 173, 173, 173, 196, 196, 196, 196, 226, 226, 226, 226, 238, 238, 238, 238, 247, 247, 247, 247, 268, 268, 268, 268, 277, 277, 277, 277, 291, 291, 291, 291, 315, 315, 315, 315, 331, 331, 331, 331, 395, 395, 395, 395, 437, 437, 437, 437, 455, 455, 455, 455, 575, 575, 575, 575, 656, 656, 656, 656, 791, 791, 791, 791, 910, 910, 910, 910], "q = (0, 1/2, 0)": [55, 60, 68, 70, 72, 88, 90, 109, 111, 120, 125, 128, 128, 132, 136, 138, 142, 156, 159, 171, 175, 182, 189, 205, 205, 208, 212, 221, 224, 228, 229, 231, 233, 236, 245, 245, 250, 252, 252, 256, 265, 267, 280, 283, 300, 302, 303, 314, 318, 332, 335, 339, 341, 349, 351, 353, 359, 360, 368, 374, 374, 386, 401, 413, 424, 463, 481, 537, 552, 555, 598, 602, 614, 616, 728, 739, 777, 780, 782, 785, 1009, 1010, 1016, 1024], "q = (0, 1/2, 1/2)": [62, 62, 71, 71, 99, 99, 104, 104, 106, 106, 115, 115, 123, 123, 136, 136, 156, 156, 166, 166, 177, 177, 200, 200, 205, 205, 207, 207, 230, 230, 235, 235, 240, 240, 245, 245, 248, 248, 250, 250, 271, 271, 280, 280, 294, 294, 307, 307, 328, 328, 343, 343, 346, 346, 347, 347, 361, 361, 374, 374, 379, 379, 403, 403, 450, 450, 492, 492, 578, 578, 588, 588, 615, 615, 734, 734, 778, 778, 784, 784, 1010, 1010, 1020, 1020], "q = (1/2, 1/2, 0)": [81, 81, 100, 100, 101, 101, 114, 114, 123, 123, 127, 127, 129, 129, 146, 146, 149, 149, 167, 167, 181, 181, 184, 184, 210, 210, 215, 215, 220, 220, 220, 220, 234, 234, 241, 241, 253, 253, 258, 258, 272, 272, 280, 280, 289, 289, 309, 309, 335, 335, 338, 338, 350, 350, 357, 357, 360, 360, 360, 360, 381, 381, 396, 396, 430, 430, 489, 489, 566, 566, 590, 590, 708, 708, 727, 727, 756, 756, 771, 771, 1012, 1012, 1015, 1015], "q = (1/2, 1/2, 1/2)": [90, 90, 90, 90, 105, 105, 105, 105, 126, 126, 126, 126, 138, 138, 138, 138, 160, 160, 160, 160, 182, 182, 182, 182, 216, 216, 216, 216, 219, 219, 219, 219, 237, 237, 237, 237, 251, 251, 251, 251, 280, 280, 280, 280, 295, 295, 295, 295, 344, 344, 344, 344, 348, 348, 348, 348, 359, 359, 359, 359, 388, 388, 388, 388, 459, 459, 459, 459, 581, 581, 581, 581, 716, 716, 716, 716, 765, 765, 765, 765, 1013, 1013, 1013, 1013]}, "dispersion_cm-1": {"(ζ, 0, 0)": {"ζ = 0": [0, 0, 0, 50, 51, 67, 67, 75, 84, 95, 97, 111, 119, 119, 130, 137, 149, 153, 160, 179, 184, 188, 210, 212, 215, 223, 224, 227, 231, 238, 239, 244, 246, 247, 250, 255, 255, 258, 264, 268, 274, 279, 280, 286, 287, 291, 294, 303, 303, 308, 309, 322, 327, 332, 340, 348, 359, 378, 399, 416, 419, 424, 449, 455, 455, 456, 456, 521, 542, 545, 562, 607, 620, 627, 705, 713, 722, 741, 805, 810, 909, 910, 910, 910], "ζ = 1/4*": [26, 34, 53, 62, 65, 65, 67, 82, 96, 98, 104, 105, 108, 119, 125, 150, 152, 160, 172, 180, 182, 190, 200, 210, 220, 223, 226, 229, 233, 235, 239, 240, 247, 249, 250, 259, 259, 259, 263, 266, 275, 278, 280, 283, 289, 292, 297, 302, 306, 309, 314, 316, 329, 335, 336, 340, 371, 384, 398, 413, 415, 418, 445, 455, 455, 456, 456, 484, 555, 566, 578, 595, 615, 640, 687, 693, 750, 763, 806, 807, 909, 910, 910, 910], "ζ = 1/2": [48, 48, 58, 58, 66, 66, 87, 87, 98, 98, 109, 109, 113, 113, 129, 129, 172, 172, 178, 178, 195, 195, 197, 197, 226, 226, 227, 227, 233, 233, 241, 241, 248, 248, 251, 251, 266, 266, 266, 266, 277, 277, 278, 278, 285, 285, 297, 297, 313, 313, 319, 319, 331, 331, 333, 333, 395, 395, 396, 396, 410, 410, 454, 454, 455, 455, 457, 457, 575, 575, 575, 575, 651, 651, 662, 662, 790, 790, 792, 792, 910, 910, 910, 910]}, "(0, ζ, 0)": {"ζ = 0": [0, 0, 0, 50, 51, 67, 67, 75, 84, 84, 95, 98, 112, 119, 130, 137, 148, 149, 160, 179, 184, 188, 210, 212, 215, 217, 223, 224, 231, 238, 239, 241, 246, 248, 250, 255, 256, 259, 264, 267, 274, 279, 280, 286, 287, 288, 291, 299, 303, 305, 308, 319, 322, 327, 340, 344, 348, 359, 399, 416, 419, 424, 449, 455, 455, 456, 468, 521, 542, 562, 607, 618, 620, 627, 658, 705, 713, 722, 810, 816, 910, 910, 910, 987], "ζ = 1/4": [42, 43, 60, 85, 96, 97, 99, 101, 118, 127, 128, 130, 137, 141, 143, 147, 147, 148, 161, 162, 167, 174, 174, 193, 202, 203, 209, 212, 215, 218, 223, 227, 234, 240, 242, 250, 251, 259, 262, 266, 269, 276, 282, 296, 299, 301, 302, 307, 310, 313, 321, 326, 337, 337, 341, 345, 350, 357, 381, 385, 387, 401, 413, 415, 427, 465, 482, 539, 555, 558, 605, 616, 618, 618, 694, 719, 758, 765, 789, 793, 973, 973, 983, 1009], "ζ = 1/2": [55, 60, 68, 70, 72, 88, 90, 109, 111, 120, 125, 128, 128, 132, 136, 138, 142, 156, 159, 171, 175, 182, 189, 205, 205, 208, 212, 221, 224, 228, 229, 231, 233, 236, 245, 245, 250, 252, 252, 256, 265, 267, 280, 283, 300, 302, 303, 314, 318, 332, 335, 339, 341, 349, 351, 353, 359, 360, 368, 374, 374, 386, 401, 413, 424, 463, 481, 537, 552, 555, 598, 602, 614, 616, 728, 739, 777, 780, 782, 785, 1009, 1010, 1016, 1024]}, "(0, 0, ζ)": {"ζ = 0": [0, 0, 0, 50, 51, 67, 67, 75, 84, 84, 95, 97, 112, 119, 130, 137, 148, 149, 160, 179, 188, 188, 210, 212, 215, 217, 223, 224, 238, 239, 241, 246, 246, 247, 250, 255, 255, 258, 264, 267, 279, 280, 281, 286, 288, 289, 291, 299, 303, 305, 308, 319, 322, 327, 332, 340, 353, 359, 401, 416, 419, 449, 455, 455, 456, 456, 468, 521, 542, 545, 562, 607, 618, 620, 705, 713, 722, 736, 805, 810, 909, 910, 910, 910], "ζ = 1/4*": [15, 19, 43, 43, 47, 67, 67, 80, 85, 85, 95, 98, 109, 110, 134, 138, 145, 148, 161, 182, 182, 187, 212, 213, 215, 217, 223, 224, 238, 239, 242, 245, 246, 246, 249, 258, 259, 260, 261, 267, 273, 281, 283, 284, 288, 291, 291, 294, 303, 306, 308, 320, 325, 330, 332, 343, 349, 356, 403, 414, 423, 444, 455, 455, 456, 456, 476, 523, 525, 542, 577, 604, 619, 620, 706, 712, 723, 733, 806, 809, 909, 909, 910, 910], "ζ = 1/2": [30, 30, 36, 36, 67, 67, 81, 81, 84, 84, 90, 90, 105, 105, 140, 140, 142, 142, 170, 170, 186, 186, 214, 214, 215, 215, 223, 223, 238, 238, 245, 245, 246, 246, 250, 250, 264, 264, 266, 266, 271, 271, 282, 282, 291, 291, 292, 292, 304, 304, 314, 314, 329, 329, 339, 339, 350, 350, 409, 409, 434, 434, 455, 455, 456, 456, 497, 497, 534, 534, 593, 593, 620, 620, 709, 709, 726, 726, 807, 807, 909, 909, 910, 910]}}, "density_of_states": {"bin_width_cm-1": 100, "percent_of_modes": [8, 20, 28, 17, 8, 5, 3, 6, 0, 3, 2]}, "mean_frequency_cm-1": 342, "mean_frequency_by_element_cm-1": {"U": 147, "Mo": 271, "O": 396}, "debye_temperature_of_the_mean_frequency_K": 657, "widest_gap_cm-1": 93, "branch_groups": [{"branches": 80, "range_cm-1": [0, 816], "kinetic_energy_percent": {"O": 71, "U": 15, "Mo": 14}}, {"branches": 4, "range_cm-1": [909, 1024], "kinetic_energy_percent": {"O": 88, "Mo": 12}}], "zero_point_energy_meV_per_atom": 63.7, "vibrational_free_energy_meV_per_atom": {"50 K": 63, "100 K": 62, "200 K": 52, "298 K": 33, "600 K": -59, "1000 K": -236}, "vibrational_entropy_J_per_K_mol_atoms": {"50 K": 1.4, "100 K": 5.4, "200 K": 14.1, "298 K": 21.2, "600 K": 36.3, "1000 K": 48.5}, "isochoric_heat_capacity_J_per_K_mol_atoms": {"50 K": 3.2, "100 K": 8.9, "200 K": 16.1, "298 K": 19.5, "600 K": 23.1, "1000 K": 24.2}, "isochoric_specific_heat_at_298_K_J_per_g_K": 0.33, "mean_on_site_force_constant_N_per_m": {"U": 408, "Mo": 639, "O": 198}, "rms_displacement_along_one_axis_at_298_K_Å": {"U": 0.057, "Mo": 0.062, "O": 0.095}, "rms_displacement_along_one_axis_at_0_K_Å": {"U": 0.025, "Mo": 0.032, "O": 0.061}, "rms_displacement_by_axis_at_298_K_Å": {"U": {"a": 0.062, "b": 0.051, "c": 0.059}, "Mo": {"a": 0.055, "b": 0.073, "c": 0.055}, "O": {"a": 0.097, "b": 0.097, "c": 0.093}}}, "ground_state": {"method": "r²SCAN+U", "program": "dft", "energy_above_hull_meV_per_atom": 0, "magnetic_order": "antiferromagnetic"}, "notes_on_the_results": {"notes": ["The LO–TO splitting is from Born charges and ε∞ found by perturbation theory with PBEsol+U, on the crystal as relaxed in PBEsol+U, with a U of 4.38 eV on Mo and 4 eV on uranium, so the longitudinal modes and the highest frequency are less sure than the rest.", "The zone's boundary is listed only where a wave doubles the cell. The softest mode there has 62% of its kinetic energy on U, 20% on Mo and 18% on O, and moves the atoms mostly along b.", "The forces are those of its calculated antiferromagnetic order at 0 K.", "The remaining notes are on the crystal's structure and ground state.", "In rougher runs, whose k-points may differ, another magnetic order lies only 0.2 meV per U or Mo atom below the one that is given, and has a gap in r²SCAN+U that is about 0.5 eV narrower.", "The ground state's band edges weren't searched for again with spin–orbit coupling, so its gap with that may be too wide."]}, "run_times": {"this_property": ["r²SCAN+U single point, 235 runs (spin-polarised): from 3.5 min (56 atoms, 32 k-points) to 2.2 h (112 atoms, 16 k-points) on 16 vCPUs, summing to 134 h.", "r²SCAN+U single point, 42 runs (112 atoms, 16 k-points, spin-polarised): 7.0 to 11 min each on 32 vCPUs (AMD EPYC), summing to 6.4 h.", "PBEsol+U single point, 3 runs (56 atoms, spin-polarised): from 51 s (18 k-points) to 4.0 min (75 k-points) on 16 vCPUs (AMD EPYC), summing to 6.3 min.", "PBEsol+U search for the lowest filling of the orbitals (56 atoms, 4 k-points, spin-polarised, light settings): 3.2 min on 4 vCPUs (AMD EPYC).", "PBEsol+U relaxation (56 atoms, 18 k-points, spin-polarised, 9 steps): 7.8 min on 16 vCPUs (AMD EPYC).", "PBEsol+U single point with band energies, 2 runs (56 atoms, 75 k-points, spin-polarised): 4.7 min (bands at 20 k-points) and 10 min (bands at 61 k-points) on 16 vCPUs (AMD EPYC).", "PBEsol+U DFPT permittivity and Born charges with their ground state (56 atoms, 24 k-points, 96-point k-mesh for the field's response in a reduced basis, spin-polarised): 18 min on 32 vCPUs (AMD EPYC).", "phonopy, phonon spectrum and thermal properties from given force constants (28 atoms): 6 s on 4 vCPUs (AMD EPYC).", "phonopy, phonon density of states from given force constants (28 atoms): 3 s on 4 vCPUs (AMD EPYC).", "phonopy, phonon dispersion from given force constants (28 atoms): 3 s on 4 vCPUs (AMD EPYC).", "Together these used 2363 vCPU-hours."]}}